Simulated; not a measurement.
{"formula": "Sc4Pt5In", "space_group": "P4/mmm", "property": "surface energy and work function", "of": {"face": "(1 0 1)", "terminations": ["ScPt, with PtIn at 0.64 Å beneath it as cut", "ScPt, with ScPt at 0.66 Å, ScPt at 1.30 Å and PtIn at 1.95 Å beneath it as cut"]}, "method": {"name": "r²SCAN on a slab", "program": "dft", "known_error": "In our r²SCAN tests, work functions were 0.2 eV too low on average and up to 0.7 (37 faces of 16 crystals), and five elements' mean surface energies within 21% of measurement; compounds' are untested."}, "notes": ["The surface stress is rough: in our test on one face of a metal, it went from 0.8 to 1.9 N/m with the mesh and the thickness.", "The cut breaks 29.1 Sc–Pt (2.78 to 2.86 Å), 10.9 Pt–Pt (3.19 to 3.30 Å), 9.1 Sc–Sc (3.30 Å), 7.3 Pt–In (2.89 Å) and 1.8 In–In (3.30 Å) bonds per nm², for the two new faces together.", "The slab's two sides differ, so its energy and stress are their means, and any pair of numbers is in the order of the terminations.", "The slab is bare and stoichiometric. A learned potential (PET-OMat) chose its cut and starting positions, from which r²SCAN relaxed it, with its middle held. A reconstruction may have been missed, and no other thickness was tried.", "The values leave out spin–orbit coupling."], "caution": "Some of these results are doubtful; see the notes after them.", "values": {"mean_surface_energy_J_per_m2": 1.74, "work_function_eV": [3.91, 3.86], "mean_tensile_surface_stress_averaged_over_directions_N_per_m": 1.1, "outer_atoms_move_out_from_slab_middle_A": [{"Sc": -0.22, "Pt": -0.25}, {"Sc": -0.09, "Pt": -0.13}]}, "structure": {"cell": {"a": 3.296, "c": 16.336}, "sites": [["Sc", "2g", 0, 0, 0.1007], ["Sc", "2g", 0, 0, 0.3024], ["Pt", "1c", 0.5, 0.5, 0], ["Pt", "2h", 0.5, 0.5, 0.2006], ["Pt", "2h", 0.5, 0.5, 0.3957], ["In", "1b", 0, 0, 0.5]], "relaxed_in": "r²SCAN", "starting_structure": "a calculated one from the Alexandria database", "slab": {"atoms": 40, "thickness_A": 12.9, "surface_cell": {"a": 3.3, "b": 16.67, "gamma": 90.0}}}, "ground_state": {"method": "r²SCAN", "program": "dft", "energy_above_hull_meV_per_atom": 33, "magnetic_order": "none"}, "notes_on_the_results": {"notes": ["The final run, on a finer mesh than the relaxation's, leaves forces of up to 0.08 eV/Å, so the moves are rough.", "Another cut of this face gives 1.67 J/m², as the mean of its two sides.", "Another cut of this face gives 1.68 J/m².", "The remaining notes are on the crystal's structure and ground state.", "Another structure of this formula, one from our own calculations in space group P4/m, lies 33 meV per atom below the crystal."]}, "run_times": {"this_property": ["The learned potential PET-OMat, first guess at the structure, which DFT may not use (10 atoms): 8 s on 4 vCPUs (AMD EPYC).", "The learned potential PET-OMat, screening and relaxations of candidate slabs, 3 runs (at most 112 atoms): from 36 s (1 face) to 3.4 min (15 faces) on 16 vCPUs (AMD EPYC), summing to 5.5 min.", "r²SCAN relaxation in a fixed cell, 5 runs (cell with vacuum): from 10 s (20 atoms, 64 k-points, 4 steps) to 8.2 min (80 atoms, 18 k-points, 6 steps) on 16 vCPUs, summing to 15 min.", "r²SCAN single point, 9 runs: from 17 s (20 atoms, 144 k-points, cell with vacuum) to 8.1 min (80 atoms, 36 k-points, cell with vacuum) on 16 vCPUs, summing to 24 min.", "Together these used 12 vCPU-hours.", "These runs were for 5 cuts of its faces together."]}}